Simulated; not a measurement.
{"formula": "C16H11NO2", "space_group": "P-1", "property": "electric field gradients and quadrupole couplings", "method": {"name": "r²SCAN+rVV10", "program": "dft", "known_error": "In our tests on 74 crystals, 83 quadrupole couplings of various elements lay typically 10% from the measured ones, and within 25% four times in five, though small ones can be far off."}, "notes": ["The gradients are for atoms at rest. Vzz is the tensor's principal value of largest size. A coupling is the size of eQVzz/h, for the isotope's tabulated quadrupole moment Q (Stone, IAEA, INDC(NDS)-0833, 2021). A site's number counts its element's sites in the structure's order.", "Our tests had no ²H, and no ¹⁴N in a molecule. Where water or a CH₃, NH₃ or NH₄ group turns, a measured coupling is an average, and can be far smaller.", "The remaining notes are on the crystal's structure and ground state.", "In a crystal of molecules, the gap in r²SCAN+rVV10 was typically 35 to 45% narrower than by G₀W₀ in our tests."], "structure": {"cell": {"a": 6.995, "b": 9.397, "c": 9.173, "alpha": 105.44, "beta": 92.91, "gamma": 103.96}, "sites": [["C", "2i", 0.003, 0.133, 0.3508], ["C", "2i", 0.0465, 0.1369, 0.8016], ["C", "2i", 0.0726, 0.7366, 0.6098], ["C", "2i", 0.1135, 0.0009, 0.7638], ["C", "2i", 0.1238, 0.8598, 0.2783], ["C", "2i", 0.1511, 0.2758, 0.9242], ["C", "2i", 0.1842, 0.1257, 0.4249], ["C", "2i", 0.1899, 0.4202, 0.8998], ["C", "2i", 0.2041, 0.2701, 0.0711], ["C", "2i", 0.2371, 0.9896, 0.3899], ["C", "2i", 0.2528, 0.7372, 0.6773], ["C", "2i", 0.2804, 0.5485, 0.0194], ["C", "2i", 0.2991, 0.9976, 0.8296], ["C", "2i", 0.2933, 0.4044, 0.1845], ["C", "2i", 0.3208, 0.2599, 0.5399], ["C", "2i", 0.3672, 0.8692, 0.7879], ["H", "2i", 0.0139, 0.3642, 0.4767], ["H", "2i", 0.1542, 0.4325, 0.7883], ["H", "2i", 0.171, 0.1619, 0.0977], ["H", "2i", 0.1733, 0.7562, 0.2531], ["H", "2i", 0.308, 0.6364, 0.6426], ["H", "2i", 0.3128, 0.6618, 1.0027], ["H", "2i", 0.3351, 0.4044, 0.3002], ["H", "2i", 0.3706, 0.9821, 0.448], ["H", "2i", 0.3921, 0.1008, 0.9096], ["H", "2i", 0.5125, 0.8712, 0.8369], ["H", "2i", 0.4664, 0.6821, 0.294], ["O", "2i", 0.3209, 0.3932, 0.5538], ["O", "2i", 0.4461, 0.2216, 0.6257], ["N", "2i", 0.3323, 0.5418, 0.1592]], "relaxed_in": "r²SCAN+rVV10", "starting_structure": "a measured one from the Crystallography Open Database"}, "values": {"sites": {"C1": {"Vzz_1e21_V_per_m2": 2.69, "asymmetry": 0.24}, "C2": {"Vzz_1e21_V_per_m2": 2.68, "asymmetry": 0.54}, "C3": {"Vzz_1e21_V_per_m2": 3.06, "asymmetry": 0.33}, "C4": {"Vzz_1e21_V_per_m2": 2.45, "asymmetry": 0.23}, "C5": {"Vzz_1e21_V_per_m2": 2.91, "asymmetry": 0.07}, "C6": {"Vzz_1e21_V_per_m2": 3.49, "asymmetry": 0.25}, "C7": {"Vzz_1e21_V_per_m2": 2.01, "asymmetry": 0.73}, "C8": {"Vzz_1e21_V_per_m2": 2.86, "asymmetry": 0.12}, "C9": {"Vzz_1e21_V_per_m2": 2.8, "asymmetry": 0.13}, "C10": {"Vzz_1e21_V_per_m2": 3.7, "asymmetry": 0.07}, "C11": {"Vzz_1e21_V_per_m2": 3.42, "asymmetry": 0.12}, "C12": {"Vzz_1e21_V_per_m2": 2.9, "asymmetry": 0.68}, "C13": {"Vzz_1e21_V_per_m2": 2.81, "asymmetry": 0.32}, "C14": {"Vzz_1e21_V_per_m2": 3.3, "asymmetry": 0.75}, "C15": {"Vzz_1e21_V_per_m2": 3.44, "asymmetry": 0.79}, "C16": {"Vzz_1e21_V_per_m2": 3.01, "asymmetry": 0.21}, "H1": {"Vzz_1e21_V_per_m2": 2.87, "asymmetry": 0.06, "isotope": "2H", "quadrupole_coupling_size_MHz": 0.199, "highest_NQR_line_MHz": 0.152}, "H2": {"Vzz_1e21_V_per_m2": 2.83, "asymmetry": 0.07, "isotope": "2H", "quadrupole_coupling_size_MHz": 0.195, "highest_NQR_line_MHz": 0.15}, "H3": {"Vzz_1e21_V_per_m2": 2.86, "asymmetry": 0.06, "isotope": "2H", "quadrupole_coupling_size_MHz": 0.198, "highest_NQR_line_MHz": 0.151}, "H4": {"Vzz_1e21_V_per_m2": 2.85, "asymmetry": 0.07, "isotope": "2H", "quadrupole_coupling_size_MHz": 0.197, "highest_NQR_line_MHz": 0.151}, "H5": {"Vzz_1e21_V_per_m2": 2.74, "asymmetry": 0.06, "isotope": "2H", "quadrupole_coupling_size_MHz": 0.189, "highest_NQR_line_MHz": 0.145}, "H6": {"Vzz_1e21_V_per_m2": 2.79, "asymmetry": 0.07, "isotope": "2H", "quadrupole_coupling_size_MHz": 0.193, "highest_NQR_line_MHz": 0.148}, "H7": {"Vzz_1e21_V_per_m2": 2.67, "asymmetry": 0.08, "isotope": "2H", "quadrupole_coupling_size_MHz": 0.184, "highest_NQR_line_MHz": 0.142}, "H8": {"Vzz_1e21_V_per_m2": 2.95, "asymmetry": 0.04, "isotope": "2H", "quadrupole_coupling_size_MHz": 0.204, "highest_NQR_line_MHz": 0.155}, "H9": {"Vzz_1e21_V_per_m2": 2.92, "asymmetry": 0.07, "isotope": "2H", "quadrupole_coupling_size_MHz": 0.202, "highest_NQR_line_MHz": 0.155}, "H10": {"Vzz_1e21_V_per_m2": 2.92, "asymmetry": 0.06, "isotope": "2H", "quadrupole_coupling_size_MHz": 0.202, "highest_NQR_line_MHz": 0.154}, "H11": {"Vzz_1e21_V_per_m2": 1.75, "asymmetry": 0.18, "isotope": "2H", "quadrupole_coupling_size_MHz": 0.121, "highest_NQR_line_MHz": 0.096}, "O1": {"Vzz_1e21_V_per_m2": -15.1, "asymmetry": 0.1, "isotope": "17O", "quadrupole_coupling_size_MHz": 9.36, "highest_NQR_line_MHz": 2.8}, "O2": {"Vzz_1e21_V_per_m2": 12.5, "asymmetry": 0.13, "isotope": "17O", "quadrupole_coupling_size_MHz": 7.73, "highest_NQR_line_MHz": 2.31}, "N": {"Vzz_1e21_V_per_m2": -7.96, "asymmetry": 0.22, "Vzz_axis": "at 59° to its shortest bond (to C)", "isotope": "14N", "quadrupole_coupling_size_MHz": 3.93, "highest_NQR_line_MHz": 3.16}}}, "ground_state": {"method": "r²SCAN+rVV10", "program": "dft", "energy_above_hull_meV_per_atom": 186, "magnetic_order": "none"}, "notes_on_the_results": {"notes": ["By Löwdin's projections, N's p orbital along the axis of Vzz holds 1.54 electrons, and the two across it 1.18 each on average. These counts move charge from anions to cations, so they compare only between sites with like neighbours, and to about 0.03 electron. In our tests such counts followed large changes of a gradient, but not always those of about 10%.", "The remaining notes are on the crystal's structure and ground state.", "Its volume ends 7% smaller than in the measured structure from which it began. The calculation leaves out thermal and zero-point expansion."]}, "run_times": {"this_property": ["r²SCAN+rVV10 single point with electric field gradients (60 atoms, 80 k-points): 29 s on 16 vCPUs (Intel Xeon).", "r²SCAN+rVV10 single point (60 atoms, 80 k-points): 36 s on 16 vCPUs (AMD EPYC).", "Together these used 17 vCPU-minutes."]}}